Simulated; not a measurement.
{"formula": "BaLaAuSe2S", "space_group": "Cmcm", "property": "relaxed structure and formation energy", "method": {"name": "r²SCAN+rVV10", "program": "dft", "known_error": "On compounds with a large volume per atom in our tests, it missed measured formation enthalpies by 0.06 eV per atom and volumes by 1.7% on average. Its competing phases and elements may have used any of our builds. Put on one zero, their energies agreed within 0.13 meV per atom in nine of ten, but about one magnetic run in fifty ended in another state."}, "notes": ["A learned potential took the relaxation's first steps, and DFT finished it. No distortion of lower symmetry was looked for, except any that an order of spins or orbitals brings, so the crystal may be unstable against one.", "The values with spin–orbit coupling rest on a further run, with no atom moved. All the others leave it out.", "The hull is built from a list of measured and predicted phases of these elements, in the same method. Most of those were relaxed by a learned potential and then loosely by DFT, which in a few left the potential's cell as it was.", "In our tests the cohesive energies of 22 transition metals missed by 0.4 eV per atom on average, and a compound carries its elements' errors in proportion.", "Our list of phases has no other structure of this formula, so none was compared.", "The gap in r²SCAN+rVV10 is typically 20 to 30% too narrow, by our tests."], "structure": {"cell": {"a": 4.298, "b": 13.997, "c": 10.786}, "sites": [["Ba", "4c", 0, 0.2602, 0.25], ["La", "4a", 0, 0, 0], ["Au", "4c", 0, 0.53, 0.25], ["Se", "8f", 0, 0.3543, 0.5596], ["S", "4c", 0, 0.9251, 0.25]], "relaxed_in": "r²SCAN+rVV10", "before_relaxation": {"source": "a calculated one from the Open Quantum Materials Database", "space_group": "Cmcm", "cell": {"a": 4.322, "b": 14.217, "c": 10.868}, "sites": [["Ba", "4c", 0, 0.2602, 0.25], ["La", "4a", 0, 0, 0], ["Au", "4c", 0, 0.5304, 0.25], ["Se", "8f", 0, 0.3556, 0.5587], ["S", "4c", 0, 0.9257, 0.25]]}}, "values": {"formation_energy_eV_per_atom": -1.847, "energy_above_hull_meV_per_atom": 16, "cohesive_energy_eV_per_atom": 4.97, "band_gap_eV": 1.7, "gap_is_direct": false, "least_direct_gap_eV": 1.77, "density_g_per_cm3": 6.79, "volume_Å3_per_atom": 27.04, "magnetic_order": "none", "formation_energy_with_spin_orbit_eV_per_atom": -1.844, "band_gap_with_spin_orbit_eV": 1.67, "least_direct_gap_with_spin_orbit_eV": 1.72, "dimensions_of_bonding": 3, "is_polar": false, "nearest_neighbours_Å": {"Au–S": 2.6, "Au–Se": 2.62, "La–S": 2.89, "Ba–S": 3.15}, "neighbours": {"Ba": "2 S at 3.15 Å and 6 Se (4 at 3.38 and 2 at 3.59 Å)", "La": "2 S at 2.89 Å, 4 Se at 3.03 Å and 4 Au at 3.47 Å [LaS₂Se₄ octahedron]", "Au": "2 S at 2.60 Å, 2 Se at 2.62 Å and 4 La at 3.47 Å [AuS₂Se₂ tetrahedron, angles 103 to 111°]", "Se": "1 Au at 2.62 Å, 2 La at 3.03 Å and 3 Ba (2 at 3.38 and 1 at 3.59 Å)", "S": "2 Au at 2.60 Å (111° apart), 2 La at 2.89 Å and 2 Ba at 3.15 Å"}, "shortest_distances_of_other_pairs_Å": {"Ba–Au": 3.78}, "lowest_mixture_of_other_formulas": [{"formula": "LaSeS", "space_group": "P2_1/c", "share_of_atoms": 0.5, "formation_energy_eV_per_atom": -2.13, "structure_is_from": "the Materials Project"}, {"formula": "BaSe", "space_group": "Fm-3m", "share_of_atoms": 0.333, "formation_energy_eV_per_atom": -2.395, "structure_is_from": "the Materials Project"}, {"formula": "Au", "share_of_atoms": 0.167}], "energy_above_that_mixture_meV_per_atom": 16}, "notes_on_the_results": {"notes": ["Through its 6 Se and 2 S, Ba shares faces with 2 Ba, edges with 4 Ba, 6 La and 3 Au, and corners with 4 La and 4 Au. Through its 4 Se and 2 S, La shares edges with 6 Ba, 2 La and 4 Au, and corners with 4 Ba and 2 La (La–S–La 137°). Through its 2 Se and 2 S, Au shares edges with 3 Ba and 4 La, and corners with 4 Ba and 2 Au (Au–S–Au 111°).", "The formation energy is relative to bcc Ba, double hcp La, fcc Au, trigonal Se and orthorhombic S₈.", "No moments survive from a start with parallel spins.", "The band gap is indirect, from Γ to the zone-boundary point k = (0, 1, 0). The least direct gap lies at Γ. Here k is in the reciprocal axes of the conventional cell."]}, "run_times": {"relaxation_and_ground_state": ["The learned potential PET-MAD, first guess at the structure, which DFT may not use (12 atoms): 17 s on 4 vCPUs (Intel Xeon).", "r²SCAN+rVV10 single point, 3 runs (12 atoms): from 8 s (24 k-points) to 26 s (144 k-points) on 4 vCPUs (AMD EPYC), summing to 59 s.", "r²SCAN+rVV10 relaxation (12 atoms, 48 k-points, 6 steps): 11 s on 16 vCPUs (AMD EPYC).", "r²SCAN+rVV10 single point with band energies (12 atoms, 48 k-points, bands at 52 k-points): 14 s on 16 vCPUs (AMD EPYC).", "r²SCAN+rVV10 single point with band energies (12 atoms, 48 k-points, bands at 8 k-points): 10 s on 4 vCPUs (AMD EPYC).", "r²SCAN+rVV10+SOC single point with band energies (12 atoms, 24 k-points, bands at 8 k-points): 15 s on 16 vCPUs (AMD EPYC).", "Together these used 16 vCPU-minutes."]}}